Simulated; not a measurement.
{"formula": "PbSeO3", "space_group": "P2_1/m", "property": "barrier to an ion's migration", "of": {"ion": "Pb", "charge": 2, "mechanism": "interstitial", "path": "the easiest"}, "method": {"name": "HSE06 in a supercell, on paths from nudged elastic bands in the learned potential PET-MAD", "program": "The DFT code, with UPET 0.3.1 and ASE 3.30 for the paths", "known_error": "In our tests on 21 barriers of charged defects in insulators, nearly all of them vacancies, HSE06 missed the measured one by 0.16 eV on average and was too low in 17, where r²SCAN missed by 0.13 eV."}, "notes": ["The barrier is the least energy, above the lowest form of one isolated interstitial, at which the hops that were found join into an endless path. The energy to make the interstitial, its binding to other defects, and zero-point motion are left out.", "The potential's own figures and the hops' lengths come from structures that the learned potential PET-MAD relaxed and DFT didn't. The potential was trained on r²SCAN, and has no notion of charge.", "HSE06 samples the supercell's whole zone with one special k-point.", "The search follows a limited number of forms and hops, and can miss a lower path.", "Fixed settings of the search for hops, unless a run says otherwise: BFGS relaxes the defect's forms to 0.015 eV/Å or for 150 steps, whichever comes first. Each hop is first relaxed halfway along, in up to 5 of the roomiest ways past the atoms in between. Only hops that may bear on a barrier, and a few more, get a band, by one of those ways. Another way gets one only if its middle lies below that band's top, so a lower way can be missed. A band starts with 5 to 9 images between its ends, and has springs of 1 eV/Å² and the improved tangent. FIRE moves it to 0.3 eV/Å or for 25 steps, and then, with its top image climbing and looser limits for the others, to 0.04 eV/Å or for 80 steps. A band that passes a resting place is split there. A top image that hasn't settled is then moved on its own, by BFGS. A hop is given up if its ends relax to other places, if over 0.12 eV/Å is left on its top image, or if an atom jumps over 2.2 Å between images. In a larger cell BFGS relaxes each form and saddle to 0.01 eV/Å or for 110 steps, with a saddle kept from moving along its unstable mode, or along its band if none is found. It counts as lost there if its fastest atom's distance to one of its 4 nearest neighbours changes by over 0.3 Å. Any band still running 120 minutes into the search is stopped, and so is any relaxation at 180 minutes.", "Fixed settings of the denser bands in PET-MAD: up to 12 hops that still have no saddle, and may decide the easiest path or the barrier that was asked for, get such bands from two starts, and keep the lower. Those have 7 to 35 images between their ends, whatever number the run has set, and springs of 5 eV/Å². FIRE moves them whole for up to 250 steps, and only then do their top images climb, by BFGS. They are given up 220 minutes into the search, and in this potential the search's other two limits on time are 180 minutes longer than usual.", "Fixed settings of DFT's correction of a hop: it takes up to 10 quasi-Newton steps, which start from the potential's force constants and move no atom over 0.2 Å. They end once the next is predicted to change the energy by under 0.02 eV, or 0.06 after the last that is allowed, and that change is added. A saddle whose first forces reach 0.15 eV/Å (rms) is also tested by a step off it, if any step is left. HSE06 takes its own such steps after the semilocal functional's, from that one's geometry and force constants wherever it has settled the cell.", "The values leave out spin–orbit coupling.", "The remaining notes are on the crystal's structure and ground state.", "The gap in r²SCAN is typically 20 to 30% too narrow, by our tests.", "With spin–orbit coupling a gap in r²SCAN is usually too narrow, so it needn't be nearer the real one than the gap without."], "caution": "Some of these results are doubtful; see the notes after them.", "values": {"barrier_eV": 0.76, "path_crosses_the_crystal": "along b", "hops_calculated_in_DFT": [{"between": "two like interstitial sites", "length_Å": 3.39, "saddle_above_the_lowest_form_eV": 0.76}, {"between": "two like interstitial sites", "length_Å": 3.15, "saddle_above_the_lowest_form_eV": 0.76}, {"between": "two like interstitial sites", "atoms_move_by_Å": [3.18, 2.66], "saddle_above_the_lowest_form_eV": 0.87}], "neighbours_of_the_moving_ion": {"at_the_limiting_saddle": "5 O at 2.37 to 2.74 Å, 1 more O at 2.77 Å and 2 Se at 3.20 Å", "nearest_other_atom_there": "Pb at 3.01 Å", "nearest_O_there_had_they_not_moved": "1.46 to 3.24 Å"}, "by_the_learned_potential_alone": {"barrier_without_size_correction_eV": 0.75, "energies_along_the_limiting_hop_without_size_correction_eV": [0.0, 0.13, 0.3, 0.55, 0.75, 0.56, 0.32, 0.15, 0.02], "limiting_hop_bows_by_Å": 0.1}}, "structure": {"cell": {"a": 4.568, "b": 5.537, "c": 6.593, "beta": 106.62}, "sites": [["Pb", "2e", 0.1304, 0.25, 0.3019], ["Se", "2e", 0.4096, 0.25, 0.8393], ["O", "2e", 0.7917, 0.25, 0.8798], ["O", "4f", 0.2941, 0.0148, 0.6657]], "relaxed_in": "r²SCAN", "starting_structure": "a measured one from the Crystallography Open Database"}, "ground_state": {"method": "r²SCAN", "program": "dft", "energy_above_hull_meV_per_atom": 0, "magnetic_order": "none"}, "notes_on_the_results": {"notes": ["The supercell has 60 atoms and repeats every 10.6 Å, with the crystal's lattice held. The interstitial is made by adding Pb²⁺, against a uniform background charge, so no polaron goes with it. The lattice is r²SCAN's, and HSE06's own could give another barrier. The potential has no notion of charge, so its own energies may be those of another charge.", "As the potential relaxes it in this supercell, without DFT, the interstitial is at (0.25, 0.70, 0.44), with 6 O at 2.37 to 2.76 Å, 1 more O at 2.97 Å, 2 Se at 3.11 to 3.14 Å and 4 Pb at 3.17 to 3.41 Å.", "As the potential relaxes it, the interstitial has equivalent places 0.5 Å apart, which the search counts as one. No saddle was sought for the step between them, so if the path needs that step, the barrier may be higher.", "The barrier isn't corrected for the strain between the defect and its periodic copies, which is often worth 0.1 eV. The potential's correction, from a cell of 240 atoms (16.8 Å), wasn't applied, since its energies shift there against each other by up to 0.16 eV, which is more than strain would explain, so the cell's size may matter more than usual. With the larger cell's energies, the potential's own barrier would go from 0.75 to 0.88 eV. No elastic band was run there, and its forms and saddles were only relaxed again, so one of them may have turned into another. By a sum over point charges, the charge's interaction with its copies makes the barrier too high by about 1.4 eV divided by the static permittivity, which wasn't calculated.", "For comparison, r²SCAN by the DFT code puts the limiting saddle 0.79 eV above the same form of the interstitial, in the same supercell, where HSE06 has 0.76.", "On the interstitial as r²SCAN had relaxed it, HSE06 found forces of 0.42 eV/Å (rms), and took 1 step, which moved atoms by up to 0.06 Å. On the saddle as r²SCAN had relaxed it, HSE06 found forces of 0.42 eV/Å (rms), and took 1 step, which moved atoms by up to 0.07 Å.", "Of 14 candidate hops, the potential has a finished band for 12. With no correction for the cell's size, it has the limiting hop's top at 0.75 eV. The lowest hops that this calculation left to the potential are one in which 2 atoms move together, by 4.72 and 2.74 Å, with its top at 0.99 eV; one in which 2 atoms move together, by 2.88 and 2.74 Å, at 1.31 eV. Those with no finished band include one of 4.57 Å along a, whose roughly relaxed middle lies at 1.80 eV.", "HSE06's barrier was sought only for the easiest path. In the semilocal functional, the easiest path takes 0.79 eV, and joining hops into one network in all three directions takes 1.24 eV with a size correction, by a calculation that rests partly on structures which only the potential relaxed.", "In the supercell the potential has 0.79 eV for the saddle that limits its own easiest path, and on the same structures, with no atom moved, a second potential, PET-OMat, has 0.68 eV."]}, "run_times": {"this_property": ["HSE06 single point, 12 runs: from 12 s (10 atoms, 24 k-points) to 1.8 min (61 atoms, 1 k-point, charged cell) on 16 vCPUs, summing to 7.8 min.", "r²SCAN single point, 12 runs: from 3 s (10 atoms, 24 k-points) to 11 s (61 atoms, 1 k-point, charged cell) on 4 vCPUs (AMD EPYC), summing to 1.9 min.", "The learned potential PET-MAD, relaxations and nudged elastic bands for an interstitial's hops, then single points of the smaller cell in PET-OMat (61 atoms, at least 12 paths, minima and saddles relaxed again with 241 atoms): 2.8 h on 16 vCPUs (AMD EPYC).", "The learned potential PET-MAD, finite-difference Hessian to precondition DFT's steps, 4 runs (61 atoms): 35 to 45 s each on 4 vCPUs (AMD EPYC), summing to 2.8 min.", "Together these used 47 vCPU-hours."]}}